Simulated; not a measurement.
{"property": "core-level binding energies and their shifts (XPS)", "surface": "bare Si(100), with buckled dimers (p(2×2))", "species": "What this step leaves on the surface.", "step": "Dissociative adsorption, on bare Si(100), with buckled dimers (p(2×2)): HfCp(NMe₂)₃ dissociates at its bond to NMe₂", "equation": "HfCp(NMe₂)₃ → Hf(C₅H₅)(NMe₂)₂* + NMe₂*", "notation": "A star marks what is bound to the surface. Cp is cyclopentadienyl and NMe₂ is dimethylamido.", "molecules": ["HfCp(NMe₂)₃, (cyclopentadienyl)tris(dimethylamido)hafnium"], "structure_from": "r²SCAN+rVV10 in our DFT code relaxed it, after a search with a learned potential. Nothing here shows that the step occurs, and the product may have lower forms.", "series": ["Core levels after a step on several surfaces: HfCp(NMe₂)₃ dissociates at its bond to NMe₂, changing the surface", "Core levels after a step on bare Si(100), with buckled dimers (p(2×2)): M(C₅H₅)(NMe₂)₃ dissociates at its bond to NMe₂, changing the central atom M", "Core levels after a step on bare Si(100), with buckled dimers (p(2×2)): a precursor of Hf dissociates at its bond to NMe₂, changing the rest of the precursor"], "slab": "The slab was cut from the bulk crystal, with 7 atomic layers and an H-capped back. The lowest 2 layers and their H are held. Here its cell has 56 Si, 39 H, Hf, 11 C and 3 N in all, on 1.18 nm², which makes 0.85 of the added species per nm². The p(2×2) buckling stands in for the real face's closely related c(4×2).", "definition": "A binding energy is the energy that takes one electron out of that atom's core shell, with the other electrons relaxed and the nuclei held, as in the main line of an X-ray photoelectron spectrum (XPS). It counts from the clean face's vacuum level, with the substrate's own lines held where they are on the clean face, as spectra are aligned in practice. A measured spectrum counts from the sample's Fermi level, and so lies several eV lower, so it's the distances between the lines here, the substrate's included, that compare with one. A shift is this line less the other, so that a positive one is a higher binding energy. Its initial-state part is the change in the depth of the shell's Kohn–Sham level without a hole, and its final-state part is the rest, which is negative where the hole is better screened. Satellites, multiplets and vibrations are left out.", "method": "Plane-wave PAW DFT in VASP 6.6.1, in r²SCAN, HSE06 and PBEsol, all on that one structure, with a cutoff of 450 eV, real-space projectors, Gaussian smearing of 0.05 eV, a shifted 2×2 mesh, and the Coulomb kernel cut off across the vacuum. The PAW files are Si_GW, H, Hf_sv_GW, C and N_GW. Each energy is the difference of two self-consistent total energies, with and without the hole (ΔSCF). The hole is spherical and has no spin, and the rest of the core is frozen. The runs have no spin. The electron leaves the slab. Our own classical correction turns the thin slab, with a hole in every cell, into a thick solid with one hole. It treats the hole as a charge in a layered dielectric (after Komsa and Pasquarello, Phys. Rev. Lett. 110, 095505, 2013), whose permittivity is the slab's own answer to a field in r²SCAN. With a hole the bands' fillings are held, with few or no empty bands, so VASP's warnings of too few bands and of their order are expected. The energy is minimised until a step gains under 3 meV, or for at most 16 steps (twice, if those still gain over 30), in PBEsol from the ground state's orbitals, and then in each other functional from the last one's. That aims at the state which grows out of the ground state, though where the hole pulls an empty level down, electrons can drift into it. HSE06 took one point of that mesh, plus r²SCAN's change from there to the whole mesh. Charges are Bader's, from critic2, and count the hole's own. They're only a rough guide to a shift, since a hole makes its atom's basin swell, and the border between two atoms of one element moves easily. So a species' gain of Bader electrons overstates what the hole draws from the slab, most of all where its atom is bonded to the surface. A bond here is a distance within about 0.4 Å of the sum of two covalent radii.", "scale": "The calculation gives only differences, so each functional is made to match one measured line of each element, which no shift depends on: Hf 4f7/2 at 14.2 eV from the Fermi level in hafnium (as given by the X-Ray Data Booklet), with HSE06 made to match r²SCAN on HfCl4 gas instead; N 1s at 405.52 eV in NH3 gas (as given by Jana and Herbert, 2023); C 1s at 290.84 eV in CH4 gas (as given by Wang and Chong, 2025); Si 2p3/2 at 107.1 eV in SiH4 gas (our estimate from the 107.3 eV that Ozaki et al., 2016 give for Si 2p, which we take for the doublet's centre). ", "known_errors": "Our lab check was on bare and ended faces of Si, Ge, diamond and SiC, small organic molecules on Si and Ge, and bare III–V faces. r²SCAN missed 31 measured shifts between two lines of one element in one sample by 0.12 eV on average, or 25% of their mean size (HSE06 by 0.12 eV and PBEsol by 0.14 eV), and by 0.6 at most, and had the right sign in 24 of the 25 of 0.2 eV or more. It missed 6 distances between lines of unlike elements by 0.17 eV on average, or 0.06% (HSE06 by 0.16 eV and PBEsol by 0.24 eV), and by 0.3 at most. In a change of those from one species or surface to another it missed by 0.23 eV, or 25% of the changes' mean size. That met our own marks. It had no case like this one, with such a species on this sort of substrate, so these values' errors may be larger. A transition metal's own line in a compound is less sure: r²SCAN missed 6 measured shifts of Ti, Cr, Fe and Co between gases by 0.45 eV on average, or 18% (HSE06 by 0.30 eV). The scale of Hf is set in a metallic crystal, and carries over to other materials less well. On such scales r²SCAN's binding energies of gases were off from measurements by -0.1 to +0.1 eV for Sn, -1.2 to -0.3 eV for Ti, -1.1 to -0.3 eV for Cr, +0.3 to +0.4 eV for Fe and +0.2 to +0.9 eV for Co (at most 0.3%), and no other element was tested. A distance between such a line and another element's has that error too, and shifts between like compounds should be surer. On the molecules by which we chose the PAW files, r²SCAN's shifts differed on average from those of all-electron PySCF, whose whole core relaxes, by 0.04 eV for Hf (2%; 3 molecules; 0.25 eV in the final-state part alone), 0.04 eV for N (1%; 8 molecules; 0.02 eV in the final-state part alone), 0.05 eV for C (1%; 10 molecules; 0.03 eV in the final-state part alone) and 0.18 eV for Si (7%; 6 molecules; 0.11 eV in the final-state part alone). In tests on a few insulators and semiconductors, a line moved by 0.03 eV on average and 0.16 at most with the holes twice as far apart, at the same coverage (21 holes, in PBEsol); by 0.03 eV on average and 0.10 at most with a thicker slab (9 holes, in PBEsol); by 0.01 eV on average and 0.08 at most with a finer k-mesh (15 holes, in PBEsol); by 0.03 eV on average and 0.13 at most with a cutoff of 600 eV and exact projectors (9 holes, in r²SCAN). No shift of a surface species from a free molecule was checked against measurements, and such a one also has the error of the face's vacuum level. The lines are for this coverage, and include the field of the species in the other cells. In three PBEsol tests outside metals, a quarter of the coverage moved a line by 0.14 to 0.37 eV, or 14 to 27% of the species' change to the vacuum level. A line also depends on its structure: bonds 0.02 Å shorter moved one molecule's Hf 4f by 0.22 eV.", "substrate": {"about": "Its own lines are of a hole on one atom near the clean slab's middle, which is only 4 Å under its outermost atoms, moved by their initial-state shifts to the mean of that element's atoms there.", "binding_energy_eV": {"Si 2p3/2": {"r²SCAN": 104.24, "HSE06": 104.29, "PBEsol": 104.34}}, "standard_deviation_of_those_atoms'_levels_in_r²SCAN_eV": {"Si": 0.17}, "electronic_permittivity_in_the_slab's_middle_in_r²SCAN": 12.7, "change_of_the_vacuum_level_from_the_clean_face's_in_r²SCAN_eV": -1.64}, "lines": [{"line": "Hf 4f7/2", "atom": "Hf1", "which_is": "Hf in C9H17HfN2, bonded to 2 N and 5 C, and to 2 Si of the surface", "atoms_like_it_with_itself": 1, "bond_lengths_ang": {"N": [2.02, 2.3], "C": [2.42, 2.45, 2.51, 2.52, 2.56], "surface Si": [2.64, 3.25]}, "height_over_the_clean_face's_outermost_heavy_atom_ang": 1.7, "doubt": "Its energy was slow to settle, probably as electrons drifted into a level that the hole pulls down. So every functional's value may include some or all of that transfer, and a measured line may be split, or lie higher. ", "binding_energy_eV": {"r²SCAN": 21.06, "HSE06": 21.02, "PBEsol": 20.71}, "shifts": [{"from": "free HfCp(NMe2)3's Hf bonded to 3 N and 5 C", "eV": {"r²SCAN": 0.62, "HSE06": 0.63, "PBEsol": 0.54}, "initial-state_part_in_r²SCAN_eV": 2.53, "final-state_part_in_r²SCAN_eV": -1.91}], "in_r²SCAN": {"bader_charge_without_and_with_the_hole_e": [2.03, 1.76], "species'_gain_of_bader_electrons_with_the_hole": 0.68, "correction_for_the_hole's_images_already_included_eV": 2.77}}, {"line": "N 1s", "atom": "N2", "which_is": "N in C9H17HfN2, bonded to 2 C and Hf, and to Si of the surface", "atoms_like_it_with_itself": 1, "bond_lengths_ang": {"C": [1.48, 1.48], "Hf": [2.3], "surface Si": [1.87]}, "height_over_the_clean_face's_outermost_heavy_atom_ang": 1.4, "binding_energy_eV": {"r²SCAN": 404.46, "HSE06": 404.51, "PBEsol": 404.51}, "shifts": [{"from": "free HfCp(NMe2)3's N bonded to 2 C and Hf (the mean of 3 such atoms, at 402.88 eV in r²SCAN, which lie from 402.71 to 402.98)", "eV": {"r²SCAN": 1.59, "HSE06": 1.64, "PBEsol": 1.43}, "initial-state_part_in_r²SCAN_eV": 3.27, "final-state_part_in_r²SCAN_eV": -1.68}], "in_r²SCAN": {"bader_charge_without_and_with_the_hole_e": [-1.51, -1.34], "species'_gain_of_bader_electrons_with_the_hole": 0.26, "correction_for_the_hole's_images_already_included_eV": 2.72}}, {"line": "C 1s", "atom": "C3", "which_is": "C in C9H17HfN2, bonded to 3 H and N", "atoms_like_it_with_itself": 4, "bond_lengths_ang": {"H": [1.09, 1.09, 1.1], "N": [1.48]}, "height_over_the_clean_face's_outermost_heavy_atom_ang": 1.2, "binding_energy_eV": {"r²SCAN": 290.75, "HSE06": 290.76, "PBEsol": 290.6}, "shifts": [{"from": "free HfCp(NMe2)3's C bonded to 3 H and N", "eV": {"r²SCAN": 0.0, "HSE06": -0.01, "PBEsol": -0.13}, "initial-state_part_in_r²SCAN_eV": 1.79, "final-state_part_in_r²SCAN_eV": -1.79}], "in_r²SCAN": {"bader_charge_without_and_with_the_hole_e": [0.3, -0.8], "species'_gain_of_bader_electrons_with_the_hole": 0.19, "range_of_the_like_atoms'_initial-state_shifts_from_this_one_eV": [-0.12, 0.17], "correction_for_the_hole's_images_already_included_eV": 2.72}}, {"line": "N 1s", "atom": "N4", "which_is": "N in C2H6N, bonded to 2 C, and to Si of the surface", "atoms_like_it_with_itself": 1, "bond_lengths_ang": {"C": [1.45, 1.46], "surface Si": [1.75]}, "height_over_the_clean_face's_outermost_heavy_atom_ang": 1.4, "binding_energy_eV": {"r²SCAN": 403.13, "HSE06": 403.12, "PBEsol": 403.22}, "shifts": [{"from": "free HfCp(NMe2)3's N bonded to 2 C and Hf (the mean of 3 such atoms, at 402.88 eV in r²SCAN, which lie from 402.71 to 402.98)", "eV": {"r²SCAN": 0.25, "HSE06": 0.24, "PBEsol": 0.14}, "initial-state_part_in_r²SCAN_eV": 1.65, "final-state_part_in_r²SCAN_eV": -1.4}], "in_r²SCAN": {"bader_charge_without_and_with_the_hole_e": [-1.52, -1.34], "species'_gain_of_bader_electrons_with_the_hole": 0.19, "correction_for_the_hole's_images_already_included_eV": 2.75}}, {"line": "N 1s", "atom": "N5", "which_is": "N in C9H17HfN2, bonded to 2 C and Hf", "atoms_like_it_with_itself": 1, "bond_lengths_ang": {"C": [1.45, 1.45], "Hf": [2.02]}, "height_over_the_clean_face's_outermost_heavy_atom_ang": 2.9, "binding_energy_eV": {"r²SCAN": 403.49, "HSE06": 403.51, "PBEsol": 403.59}, "shifts": [{"from": "free HfCp(NMe2)3's N bonded to 2 C and Hf (the mean of 3 such atoms, at 402.88 eV in r²SCAN, which lie from 402.71 to 402.98)", "eV": {"r²SCAN": 0.61, "HSE06": 0.64, "PBEsol": 0.51}, "initial-state_part_in_r²SCAN_eV": 2.16, "final-state_part_in_r²SCAN_eV": -1.55}], "in_r²SCAN": {"bader_charge_without_and_with_the_hole_e": [-1.28, -1.2], "species'_gain_of_bader_electrons_with_the_hole": 0.32, "correction_for_the_hole's_images_already_included_eV": 2.97}}, {"line": "C 1s", "atom": "C6", "which_is": "C in C9H17HfN2, bonded to H, 2 C and Hf", "atoms_like_it_with_itself": 5, "bond_lengths_ang": {"H": [1.08], "C": [1.41, 1.42], "Hf": [2.56]}, "height_over_the_clean_face's_outermost_heavy_atom_ang": 1.6, "binding_energy_eV": {"r²SCAN": 290.13, "HSE06": 290.22, "PBEsol": 290.06}, "shifts": [{"from": "free HfCp(NMe2)3's C bonded to H, 2 C and Hf", "eV": {"r²SCAN": 0.2, "HSE06": 0.19, "PBEsol": 0.08}, "initial-state_part_in_r²SCAN_eV": 1.76, "final-state_part_in_r²SCAN_eV": -1.56}], "in_r²SCAN": {"bader_charge_without_and_with_the_hole_e": [-0.24, -1.28], "species'_gain_of_bader_electrons_with_the_hole": 0.26, "range_of_the_like_atoms'_initial-state_shifts_from_this_one_eV": [-0.1, 0.12], "correction_for_the_hole's_images_already_included_eV": 2.86}}, {"line": "C 1s", "atom": "C7", "which_is": "C in C2H6N, bonded to 3 H and N", "atoms_like_it_with_itself": 2, "bond_lengths_ang": {"H": [1.09, 1.1, 1.1], "N": [1.46]}, "height_over_the_clean_face's_outermost_heavy_atom_ang": 2.5, "binding_energy_eV": {"r²SCAN": 290.46, "HSE06": 290.43, "PBEsol": 290.38}, "shifts": [{"from": "free HfCp(NMe2)3's C bonded to 3 H and N", "eV": {"r²SCAN": -0.29, "HSE06": -0.33, "PBEsol": -0.36}, "initial-state_part_in_r²SCAN_eV": 1.17, "final-state_part_in_r²SCAN_eV": -1.46}], "in_r²SCAN": {"bader_charge_without_and_with_the_hole_e": [0.45, -0.76], "species'_gain_of_bader_electrons_with_the_hole": 0.18, "correction_for_the_hole's_images_already_included_eV": 2.89}}, {"line": "Si 2p3/2", "atom": "Si8", "which_is": "surface Si bonded to 4 Si, and to Hf of the species", "atoms_like_it_with_itself": 1, "bond_lengths_ang": {"Si": [2.36, 2.39, 2.39, 2.39], "species Hf": [3.25]}, "height_over_the_clean_face's_outermost_heavy_atom_ang": -1.5, "binding_energy_eV": {"r²SCAN": 104.42, "HSE06": 104.49, "PBEsol": 104.51}, "shifts": [{"from": "the substrate's own line", "eV": {"r²SCAN": 0.18, "HSE06": 0.2, "PBEsol": 0.17}, "initial-state_part_in_r²SCAN_eV": 0.22, "final-state_part_in_r²SCAN_eV": -0.04}], "in_r²SCAN": {"bader_charge_without_and_with_the_hole_e": [-0.2, -1.46], "correction_for_the_hole's_images_already_included_eV": 2.54}}, {"line": "Si 2p3/2", "atom": "Si9", "which_is": "surface Si bonded to 3 Si, and to N of the species", "atoms_like_it_with_itself": 1, "bond_lengths_ang": {"Si": [2.36, 2.38, 2.4], "species N": [1.75]}, "height_over_the_clean_face's_outermost_heavy_atom_ang": -0.2, "binding_energy_eV": {"r²SCAN": 104.51, "HSE06": 104.55, "PBEsol": 104.56}, "shifts": [{"from": "the substrate's own line", "eV": {"r²SCAN": 0.26, "HSE06": 0.26, "PBEsol": 0.22}, "initial-state_part_in_r²SCAN_eV": 0.07, "final-state_part_in_r²SCAN_eV": 0.19}], "in_r²SCAN": {"bader_charge_without_and_with_the_hole_e": [0.86, -0.29], "correction_for_the_hole's_images_already_included_eV": 2.56}}, {"line": "Si 2p3/2", "atom": "Si10", "which_is": "surface Si bonded to 3 Si, and to N of the species", "atoms_like_it_with_itself": 1, "bond_lengths_ang": {"Si": [2.38, 2.39, 2.4], "species N": [1.87]}, "height_over_the_clean_face's_outermost_heavy_atom_ang": -0.3, "binding_energy_eV": {"r²SCAN": 104.94, "HSE06": 105.02, "PBEsol": 104.97}, "shifts": [{"from": "the substrate's own line", "eV": {"r²SCAN": 0.7, "HSE06": 0.72, "PBEsol": 0.63}, "initial-state_part_in_r²SCAN_eV": 0.58, "final-state_part_in_r²SCAN_eV": 0.12}], "in_r²SCAN": {"bader_charge_without_and_with_the_hole_e": [0.38, -0.49], "correction_for_the_hole's_images_already_included_eV": 2.57}}, {"line": "Si 2p3/2", "atom": "Si11", "which_is": "surface Si bonded to 3 Si, and to Hf of the species", "atoms_like_it_with_itself": 1, "bond_lengths_ang": {"Si": [2.34, 2.35, 2.39], "species Hf": [2.64]}, "height_over_the_clean_face's_outermost_heavy_atom_ang": -0.3, "binding_energy_eV": {"r²SCAN": 103.99, "HSE06": 104.09, "PBEsol": 104.11}, "shifts": [{"from": "the substrate's own line", "eV": {"r²SCAN": -0.25, "HSE06": -0.2, "PBEsol": -0.23}, "initial-state_part_in_r²SCAN_eV": -0.23, "final-state_part_in_r²SCAN_eV": -0.02}], "in_r²SCAN": {"bader_charge_without_and_with_the_hole_e": [-0.23, -1.39], "correction_for_the_hole's_images_already_included_eV": 2.57}}], "agreement_of_the_functionals": {"shifts_whose_sign_they_agree_on": 9, "shifts_whose_sign_they_disagree_on": 0, "other_shifts_within_0.1_eV_of_zero_in_one_or_more": 2, "their_mean_span": "0.10 eV, or 21% of the shifts' mean size"}, "clean_face's_top_atoms'_binding_energies_in_r²SCAN_eV": ["Si bonded to 3 Si, 0.0 Å deep: 103.74", "Si bonded to 4 Si, 1.5 Å deep: 104.27", "Si bonded to 3 Si, 0.7 Å deep: 104.46"], "structure": {"about": "In Å, with z along the outward normal. The atoms with lines are numbered, and the rest of the species and the slab's nearest atoms follow.", "cell_ang": [[10.872, 0.0, 0.0], [0.0, 10.872, 0.0], [0.0, 0.0, 25.0]], "atoms": ["Hf1 0.00 0.00 0.00", "N2 1.45 1.74 -0.38", "C3 0.81 3.07 -0.49", "N4 -3.88 -3.67 -0.31", "N5 1.21 -1.10 1.18", "C6 -2.52 0.45 -0.14", "C7 -3.99 -4.65 0.76", "Si8 0.14 0.37 -3.22", "Si9 -3.45 -4.19 -1.94", "Si10 2.05 1.21 -2.07", "Si11 -0.77 -1.50 -2.04", "C -1.89 1.63 0.32", "C -2.31 -0.57 0.82", "C -1.57 -0.03 1.89", "C -1.27 1.33 1.57", "H -1.88 2.59 -0.18", "H -3.06 0.35 -1.07", "H -2.63 -1.60 0.72", "H -1.24 -0.56 2.77", "H -0.75 2.03 2.20", "C 2.52 1.84 0.65", "H 0.32 3.35 0.44", "H 1.56 3.83 -0.74", "H 0.06 3.06 -1.28", "H 3.05 0.89 0.73", "H 3.23 2.63 0.37", "H 2.07 2.09 1.61", "C -4.93 -2.68 -0.25", "H -3.91 -4.13 1.73", "H -4.94 -5.19 0.75", "H -3.18 -5.38 0.70", "H -5.93 -3.11 -0.46", "H -4.97 -2.21 0.74", "H -4.76 -1.89 -0.99", "C 1.54 -0.75 2.55", "C 1.78 -2.40 0.86", "H 2.63 -0.70 2.69", "H 1.13 0.22 2.83", "H 1.15 -1.50 3.26", "H 1.56 -2.68 -0.17", "H 1.37 -3.18 1.52", "H 2.87 -2.38 0.97", "Si 0.87 -3.07 -2.60", "Si -2.62 -2.38 -3.20", "Si 1.45 -0.91 -4.72", "Si 2.93 3.10 -3.23", "Si -5.28 -5.08 -3.18", "Si -1.30 1.83 -4.45", "Si -1.75 -5.87 -1.74", "Si 3.71 -0.49 -1.72", "Si 4.58 4.09 -1.85", "Si 6.16 2.52 -2.49", "Si 8.23 3.34 -3.19", "Si 5.34 0.45 -3.19", "Si -0.08 -5.06 -3.22", "Si 2.87 -2.12 -3.24", "Si -1.28 -3.61 -4.70", "Si 4.16 1.80 -4.73", "Si -4.00 -6.32 -4.71"]}, "run_times": ["the ground state of a slab in VASP, in PBEsol and then r²SCAN, with its answer to a field (110 atoms): 558 s on 16 vCPUs (AMD EPYC).", "the ground state of a slab in VASP, in PBEsol and then r²SCAN and then HSE06 (110 atoms): 1,335 s on 16 vCPUs (AMD EPYC).", "a core hole of a slab in VASP, in PBEsol and then r²SCAN, 11 runs (110 atoms): 281 to 478 s each on 16 vCPUs (AMD EPYC, Intel Xeon).", "a core hole of a slab in VASP, in PBEsol and then r²SCAN and then HSE06, 11 runs (110 atoms): 479 to 1,766 s each on 16 vCPUs (AMD EPYC, Intel Xeon)."]}